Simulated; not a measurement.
{"formula": "HoPO4", "space_group": "I4_1/amd", "property": "the electronic and static permittivities, Born charges and optical vibrations at Γ", "method": {"name": "the dielectric response, starting from the crystal as relaxed in HSE06+D3", "program": "our DFT code", "run_in": "HSE06+D3", "as_run": ["Our DFT code calculated the response to a field and the vibrations at Γ by perturbation theory in HSE06+D3, for the relaxed crystal."], "by_quantity": ["birefringence: HSE06+D3, of the electrons alone, at long wavelengths; in size", "refractive index: HSE06+D3, of the electrons alone, at long wavelengths"], "in_general": "Perturbation theory gives the electronic permittivity and, except in most magnets, the Born charges. Where it can't take the ground state's functional, another stands in. Harmonic vibrations give the ions' part. Against measurements, r²SCAN's electronic permittivity was typically 5% off (HSE06's 2%), at worst 31% high or 66% low, and the top frequency 3%. Across 120 crystals, r²SCAN's static permittivity was typically 4% off below 20, and 21% above. Our DFT code gives the electrons' response and force constants. A repeat uses VASP. Our own scripts take slopes where runs give only forces or Berry phases, impose symmetry and sum rules, find the modes, and apply Gonze and Lee's formulas.", "caveats": ["Our PAW files hold the 4f electrons of Ho in the core, as those of a trivalent ion, so its 4f moments and levels are left out unless a method treats that shell by name."]}, "notes": ["Our DFT code calculated the response to a field and the vibrations at Γ by perturbation theory in HSE06+D3, for the relaxed crystal."], "values": {"electronic_permittivity": 3.04, "static_permittivity": 8.2, "refractive_index": 1.743, "birefringence": 0.092, "lowest_optical_vibration_at_Γ_in_cm⁻¹": 113, "highest_vibration_at_Γ_without_the_longitudinal_shift_in_cm⁻¹": 1096, "highest_vibration_at_Γ_with_the_longitudinal_shift_in_cm⁻¹": 1223}, "structure": {"origin_choice": 2, "cell": {"a": 6.818, "c": 5.965}, "sites": [["Ho", "4a", 0, 0.75, 0.125], ["P", "4b", 0, 0.25, 0.375], ["O", "16h", 0, 0.0743, 0.2145]], "relaxed_in": "HSE06+D3", "starting_structure": "a measured one from the Crystallography Open Database"}, "notes_on_the_results": {"notes": ["Electronic permittivity ε∞, with the ions held: 2.93 in the plane of a and b and 3.25 along c, with a mean of 3.04. Well below the gap and above the vibrations, the mean gives a refractive index of 1.743, and the birefringence is 0.092, with the higher index for a field along c.", "Born charges in e, as means over directions: Ho +3.92, P +3.73 (principal values +3.41, +3.41 and +4.37), O −1.91 (principal values −2.89, −1.79 and −1.05).", "Static permittivity, with the ions free and the cell held: 7.81 in the plane of a and b and 8.94 along c, with a mean of 8.19. Of the 5.15 that the ions add to the mean, 2.42 comes from the vibration at 206 cm⁻¹ (kinetic energy 49% O, 34% Ho and 16% P), 1.52 from that at 273 cm⁻¹ (54% O, 35% Ho and 10% P) and 0.50 from that at 1023 cm⁻¹ (59% O and 41% P). The polar vibrations' mean frequency, weighted by what each adds and taken over inverse squares, is 253 cm⁻¹.", "Optical vibrations at Γ, without the longitudinal shift, run from 113 to 1096 cm⁻¹, and number 33. The lowest one's kinetic energy is 100% O, and the highest one's 60% O and 40% P. With the field that a long polar wave brings, the highest frequency in any direction is 1223 cm⁻¹, and that vibration's kinetic energy is 53% O and 47% P."]}, "run_times": {"this_calculation": ["Our DFT code, HSE06+D3 DFPT Γ-point phonons with their ground state (12 atoms, 4×4×4 k-mesh): 5.9 min on 16 vCPUs (Intel Xeon).", "Our DFT code, HSE06 single point (12 atoms, 3×3×3 k-mesh): 10 s on 16 vCPUs (AMD EPYC).", "Our DFT code, HSE06 DFPT permittivity and Born charges with their ground state (12 atoms, 3×3×3 k-mesh, 4×4×4 k-mesh for the field's response in a reduced basis, 3×3×3 k-mesh for the exact exchange in that response): 5.8 min on 16 vCPUs (AMD EPYC).", "Together these used 3.2 vCPU-hours."]}}